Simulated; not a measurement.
{"formula": "Mg2CdPuO6", "space_group": "R3", "property": "refractive index and optical absorption", "method": {"name": "r²SCAN by independent particles, moved to HSE06's gap, without excitons, local fields, phonons or spin–orbit coupling", "program": "dft", "known_error": "In our test on PbTe, whose gap spin–orbit coupling nearly closes, this method falsely made it a solar cell of 28% efficiency."}, "notes": ["Spin–orbit coupling, which is left out, splits a partly filled f shell, and may change the gap and this spectrum markedly.", "The onsets share the error of HSE06's gap. We have no test on such magnets, and in our tests on four magnetic dioxides of actinides HSE06 missed the measured gap by 0.3 eV on average.", "Coordinates of k are in the reciprocal axes of the conventional cell.", "The remaining notes are on the crystal's structure and ground state.", "A partly filled 5f shell has several states in r²SCAN, and a calculation can end in one that is up to 0.1 eV per atom above the lowest, with another gap and another ranking of the magnetic orders.", "r²SCAN puts the filled 5f levels of plutonium too high and the empty ones too low, so the real gap may be much wider than r²SCAN's, as it was by 1.5 to 2 eV in our tests of three dioxides.", "With spin–orbit coupling a gap in r²SCAN is usually too narrow, so it needn't be nearer the real one than the gap without.", "r²SCAN can choose the wrong magnetic order, or give one to a crystal that really has none."], "caution": "Some of these results are doubtful; see the notes after them.", "structure": {"cell": {"a": 5.387, "c": 14.547}, "sites": [["Mg", "3a", 0, 0, 0], ["Mg", "3a", 0, 0, 0.4866], ["Cd", "3a", 0, 0, 0.2077], ["Pu", "3a", 0, 0, 0.6928], ["O", "9b", 0.0162, 0.3496, 0.7598], ["O", "9b", 0.0285, 0.6343, 0.2667]], "relaxed_in": "r²SCAN", "starting_structure": "a calculated one from the Alexandria database"}, "values": {"refractive_index_at_long_wavelengths": 2.11, "electronic_permittivity": 4.47, "refractive_index_at_589_nm": 2.21, "refractive_index_at_589_nm_by_polarisation": {"across c": 2.22, "along c": 2.17}, "birefringence_at_long_wavelengths": 0.039, "birefringence_at_589_nm": 0.05, "abbe_number": null, "onset_of_direct_absorption_at_1_per_μm_eV": 2.6, "onset_above_band_gap_eV": 0.02, "onset_of_direct_absorption_at_10_per_μm_eV": 3.88, "direct_absorption_at_589_nm_per_μm": 0, "efficiency_of_an_ideal_solar_cell_0.5_μm_thick_by_direct_absorption_percent": 7.7}, "ground_state": {"method": "r²SCAN", "program": "dft", "energy_above_hull_meV_per_atom": 50, "magnetic_order": "ferromagnetic"}, "notes_on_the_results": {"notes": ["Spin–orbit coupling takes much of r²SCAN's gap, so this spectrum, which lacks it, may be far from the real one.", "Every transition is moved up by 1.74 eV, which makes the least direct gap 2.58 eV, as in HSE06. That is also its band gap.", "The transition across r²SCAN's least direct gap, at a point near k = (0.38, 0.23, 0.52), is forbidden or nearly so: its Kane energy 2|p|²/m is under 0.01 eV. No transition at that point up to 3.0 eV higher has a mean Kane energy of 1 eV.", "The polarisations' onsets lie close together: their spread, from where one reaches 1 per μm to where all do, is 0.02 eV.", "Up to 10 eV, the mean ε₂, smoothed by 0.1 eV, has peaks of 0.30 at 2.7 eV, 0.66 at 3.5 eV, 3.5 at 4.7 eV and 5.2 at 6.5 eV.", "The mean index rises by 0.1193 from 656 to 486 nm, for an Abbe number of 10.1, which doesn't count, since the crystal absorbs at or near those wavelengths.", "Sunlight (AM1.5G) offers 5.3 mA/cm² above the band gap of 2.58 eV, of which a film 500 nm thick on a mirror, with no reflection at its front, absorbs 3.7. With only the radiative loss of a perfect absorber with that gap, a film's efficiency would be 7.7%. That is as uncertain as the absorption near the edge.", "The shift exceeds the gap that it corrects, so the strength of the absorption near the edge is uncertain. Where that absorption is strong, the index is uncertain too, even at long wavelengths. In a magnet one shift for all transitions is crude, and those within an ion's own shell, which colour many such crystals, are missing. With Pu, spin–orbit coupling could lower the edge by anything from almost nothing to about 1.2 eV, and no value from this spectrum is corrected for that. If p, d or f levels of Pu form a band edge, spin–orbit coupling mixes them, which can brighten a weak or forbidden transition, though not one that parity forbids. r²SCAN misplaces the f levels of Pu, so the transitions from or to them are unreliable.", "The remaining notes are on the crystal's structure and ground state.", "The ground state's moments on plutonium are the spins alone, without the orbital moments that spin–orbit coupling brings. The real moments on plutonium, and their order, may be quite different, or they may vanish."]}, "run_times": {"this_property": ["HSE06 single point with band energies, 2 runs (10 atoms, 4×4×4 k-mesh, bands at 3 k-points, spin-polarised): 85 s to 5.7 min each on 16 vCPUs.", "PBEsol+U single point, 2 runs (10 atoms, 25 k-points, spin-polarised): 12 to 17 s each on 4 vCPUs (Intel Xeon).", "PBEsol+U search for the lowest filling of the orbitals (10 atoms, 25 k-points, spin-polarised, light settings): 2.5 min on 4 vCPUs (Intel Xeon).", "r²SCAN single point with independent-particle optics, 2 runs (10 atoms, 392 k-points, spin-polarised): 57 s (1 k-point for the optics, 26 empty bands) and 4.0 min (41 empty bands, k·p interpolation between the k-points) on 16 vCPUs (Intel Xeon).", "Together these used 3.4 vCPU-hours."]}}